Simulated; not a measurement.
{"material": "A free film of brookite (Pbca) TiO2 with (010) faces, 4 layers of cations thick, at its crystal's own lattice, bare", "series": ["A free film of brookite (Pbca) TiO2 with (010) faces, at its crystal's own lattice, bare. What changes is the thickness."], "method": "Plane-wave PAW DFT in VASP 6.6.1, with static nuclei and a 600 eV cutoff, on a neutral periodic film of Ti16O32 with 14 Å of vacuum and a dipole correction. It was cut from the crystal's r²SCAN+rVV10 structure (indexed on a cell of 9.167, 5.441 and 5.123 Å at 90.0°, 90.0° and 90.0°), with a face of 5.123 × 9.167 Å at 90.0°. Energies are on a 2×1 k-mesh that is shifted off Γ. Levels are on a 2×2 one with Γ, which can miss a band's edge, and so are HSE06's energies, as differences from r²SCAN+rVV10's. One-shot HSE06 is HSE06's energy and levels on r²SCAN+rVV10's orbitals, without self-consistency. There is no vibrational energy, substrate or electrode. The learned potential PET-MAD, with an electrostatic term of ours, relaxed 961 arrangements of a face on 3 cuts of the crystal, with the inside held, and then 21 whole films. With its steps, r²SCAN+rVV10 relaxed 1 structure. No larger cell was searched, and no other phase unless the film fell into it. Every atom was free, with no symmetry. The other functionals' values are single points on that structure and on its crystal's. Quantum ESPRESSO's are from its version 7.5, on PseudoDojo's norm-conserving files at 90 Ry. By our own marks, a film keeps its phase if at most a twentieth of its middle layers' bonds break, as few are new, and as vectors they lie within 0.35 Å of the crystal's on average. A bond that moves by over 1.2 Å counts as broken.", "known_errors": ["r²SCAN+rVV10's bare surface energies, as means over Wulff shapes, against 17 measured on oxides, nearly all by calorimetry on powders: 28% off on average (our mark is 25%), and 7 are too large in size; the changes between them are 79% off (mark 50%), and 37 of 49 go the right way. This missed our marks. The measurements disagree too: monoclinic ZrO2 has 3.45 J/m² by its heat of solution (Radha et al., 2009), and 1.93 by that of adsorbing water (Drazin and Castro, 2015).", "r²SCAN+rVV10's shifts of the outer atoms, against 18 from diffraction on TiO2, Al2O3, MgO and ZnO: 64% off on average (our mark is 40%), and 12 are too large in size; 16 of 18 have the right sign. This missed our marks.", "The crystals' ionisation energies in HSE06, one-shot or self-consistent, against 9 from photoemission on oxides and GaN: 7% off on average (our mark is 10%), and 3 are too large in size; the changes between them are 71% off (mark 50%), and 24 of 27 go the right way. This missed our marks.", "A search with twice the effort, from another seed, found a lower form, by over 0.02 J/m², in 0 of 40 bare films that keep their phase. The largest gain was 0.00 J/m², or 0% of their mean surface energy.", "The records give the forms so found, but a film with no such start may have missed as much.", "In PBEsol, Quantum ESPRESSO's energies for each area differ from VASP's by 1.1% on average, in 82 of our bare films.", "On average over the 83 of our bare TiO2 films that had both, one-shot HSE06 differs from self-consistent HSE06 by 1.2% in the energy for each area, -0.04 eV (-0.4%) in the ionisation energy and +0.40 eV (+10.1%) in the gap.", "All these functionals put the anatase, brookite and α-PbO₂-type crystals under rutile, but calorimetry has the first two 27 and 7 meV per cation over it (Ranade et al., 2002), so comparisons of TiO2's phases are biased against rutile."], "thickness_at_the_crystal's_density_nm": 1.09, "r²SCAN+rVV10_phase": "Of the 72 bonds that its middle has as cut, it has broken 0, and it has made 0 new. As vectors they lie 0.16 Å from the crystal's. The coordination there is 5.5. So it keeps its phase.", "energies": {"about": "The film's energy over that of its crystal, for the area of its two faces, so it's their mean.", "surface_energy_J_per_m2": {"r²SCAN+rVV10": 1.27, "r²SCAN": 1.051, "PBEsol": 0.94, "LDA": 1.183, "one-shot HSE06": 0.899, "HSE06": 0.91, "PBEsol in Quantum ESPRESSO": 0.964, "spread_as_percent_of_the_main_value": 29}, "the_compound's_usual_phase": "rutile (P4₂/mnm)", "the_film's_energy_over_that_phase's_crystal_meV_per_cation": {"r²SCAN+rVV10": 449.6, "r²SCAN": 356.4, "PBEsol": 302.5, "LDA": 401.7, "one-shot HSE06": 286.6, "HSE06": 291.9}, "its_own_crystal's_part_of_that_meV_per_cation": {"r²SCAN+rVV10": -15.8, "r²SCAN": -28.7, "PBEsol": -41.9, "LDA": -31.7, "one-shot HSE06": -42.7, "HSE06": -41.7}}, "r²SCAN+rVV10_stress": {"about": "The film's stress beyond its crystal's, as the mean of its two faces. It's positive where a face would shrink, and x is along the cell's first axis.", "surface_stress_N_per_m": {"xx": 0.69, "yy": -2.17, "xy": 0.0}}, "levels_eV": {"the_top's_vacuum_over_the_bottom's": {"r²SCAN+rVV10": 0.0, "r²SCAN": 0.0, "PBEsol": 0.0, "LDA": 0.0, "HSE06": 0.0}, "about_the_edges": "Against the vacuum beside each face. The film's own edges are its last filled and first empty levels, wherever in the film they lie. The crystal's edges are those of the bulk, placed by the mean potential at the middle layers' cations, so they leave out surface states and confinement.", "the_film's_own_edges": {"r²SCAN+rVV10": {"top": {"ionisation_energy": 7.71, "electron_affinity": 4.36}, "bottom": {"ionisation_energy": 7.7, "electron_affinity": 4.36}, "gap": 3.35}, "one-shot HSE06": {"top": {"ionisation_energy": 8.41, "electron_affinity": 3.51}, "bottom": {"ionisation_energy": 8.41, "electron_affinity": 3.5}, "gap": 4.9}, "HSE06": {"top": {"ionisation_energy": 8.44, "electron_affinity": 3.91}, "bottom": {"ionisation_energy": 8.44, "electron_affinity": 3.91}, "gap": 4.53}}, "the_crystal's_edges": {"r²SCAN+rVV10": {"top": {"ionisation_energy": 7.37, "electron_affinity": 4.65}, "bottom": {"ionisation_energy": 7.37, "electron_affinity": 4.65}, "gap": 2.72}, "one-shot HSE06": {"top": {"ionisation_energy": 8.05, "electron_affinity": 3.82}, "bottom": {"ionisation_energy": 8.05, "electron_affinity": 3.82}, "gap": 4.23}, "HSE06": {"top": {"ionisation_energy": 8.07, "electron_affinity": 4.22}, "bottom": {"ionisation_energy": 8.07, "electron_affinity": 4.22}, "gap": 3.86}}}, "r²SCAN+rVV10_structure": {"about": "Coordinations are Hoppe's effective ones, with their weighted bond lengths. An anion's charge is Bader's, with its hydrogens'. A face's anions are those down to 1.2 Å under its outer layer of cations.", "space_group_within_0.05_A": "Pca2_1", "its_cut_leaves_two_like_faces": true, "the_crystal": {"coordination": 5.8, "bond_A": 1.943, "bader_charge_e": 2.35, "anions": ["16 O on 3 cations at 1.96 Å, -1.18 e"]}, "layers_of_cations_from_the_top": {"coordination": [4.5, 5.5, 5.5, 4.5], "bond_A": [1.872, 1.929, 1.929, 1.872], "bader_charge_e": [2.26, 2.33, 2.33, 2.26]}, "spacings_between_them_A": [2.69, 2.724, 2.691], "their_changes_from_the_crystal's_percent": [-1.1, 0.1, -1.1], "each_face's_anions_and_any_foreign_ones_inside": {"top": ["4 O on 2 cations at 1.83 Å, -1.08 e", "4 O on 3 cations at 1.95 Å, -1.17 e"], "bottom": ["4 O on 2 cations at 1.83 Å, -1.08 e", "4 O on 3 cations at 1.95 Å, -1.17 e"]}, "cell_A": [[5.123, 0.0, 0.0], [0.0, 9.167, 0.0], [0.0, 0.0, 24.1]], "fractional_positions": {"O": "0.1105 0.0092 0.7095; 0.3899 0.5091 0.7095; 0.9267 0.7292 0.7003; 0.5737 0.2291 0.7003; 0.4318 0.7734 0.6454; 0.0686 0.2734 0.6454; 0.8011 0.9896 0.6322; 0.6991 0.4897 0.6322; 0.1910 0.4932 0.5902; 0.3093 0.9932 0.5902; 0.9406 0.7635 0.5858; 0.5597 0.2635 0.5858; 0.0490 0.2337 0.5298; 0.4513 0.7338 0.5298; 0.6825 0.0101 0.5221; 0.8180 0.5101 0.5221; 0.3180 0.5101 0.4779; 0.1826 0.0101 0.4779; 0.9513 0.7338 0.4702; 0.5490 0.2337 0.4702; 0.0597 0.2635 0.4142; 0.4406 0.7635 0.4142; 0.8093 0.9931 0.4098; 0.6910 0.4932 0.4098; 0.1991 0.4896 0.3678; 0.3011 0.9896 0.3678; 0.5686 0.2734 0.3546; 0.9317 0.7734 0.3546; 0.0737 0.2291 0.2997; 0.4266 0.7291 0.2997; 0.6106 0.0091 0.2905; 0.8898 0.5091 0.2905", "Ti": "0.6255 0.6334 0.6795; 0.8748 0.1335 0.6795; 0.0937 0.8602 0.6568; 0.4066 0.3602 0.6568; 0.6156 0.8742 0.5747; 0.8848 0.3741 0.5747; 0.1277 0.6332 0.5383; 0.3727 0.1332 0.5383; 0.8727 0.1332 0.4617; 0.6277 0.6332 0.4617; 0.3848 0.3742 0.4253; 0.1156 0.8742 0.4253; 0.9067 0.3601 0.3432; 0.5937 0.8601 0.3432; 0.3749 0.1334 0.3205; 0.1254 0.6334 0.3205"}}, "run_times": ["a search of the faces with the learned potential PET-MAD, 3 runs (48 atoms): 277 to 606 s each on 16 vCPUs (AMD EPYC).", "relaxations with the learned potential PET-MAD (48 atoms): 41 s on 8 vCPUs (AMD EPYC).", "a film's PBEsol single point in Quantum ESPRESSO (48 atoms): 310 s on 16 vCPUs (AMD EPYC).", "a crystal's PBEsol single point in Quantum ESPRESSO (24 atoms): 139 s on 8 vCPUs (AMD EPYC)."]}